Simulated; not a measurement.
{"formula": "CaSnTeO6", "space_group": "P-31c", "property": "large polarons", "method": {"name": "r²SCAN, by Fröhlich's model and Feynman's solution of it, from the band masses, the Born charges and the vibrations at Γ", "program": "dft", "known_error": "In our tests on six simple semiconductors and halides, the electrons' coupling lay within 20% of the value that follows from measurements in five (listed by Devreese, arXiv:cond-mat/0004497) and was half of it in CuCl (whose measured phonon we took from memory), and holes, edges of d or f bands and compounds of Pb, Bi or Po weren't tested."}, "notes": ["Spin–orbit coupling is left out. Where an edge is made of the levels of Sn or Te, other than s levels, it can change that carrier's mass severalfold, and the other values change with the mass.", "Masses are in electron masses, at the polar phonons' energy from each band edge, and α is the Fröhlich coupling. The model leaves out short-range forces, which can trap a carrier whatever its α.", "Here k is in the reciprocal vectors of the cell that is given.", "The remaining notes are on the crystal's structure and ground state.", "The gap in r²SCAN is typically 20 to 30% too narrow, by our tests."], "caution": "Some of these results are doubtful; see the notes after them.", "values": {"electron_frohlich_coupling": 1.84, "electron_polaron_binding_meV": 122, "electron_polaron_mass_m_e": 0.61, "hole_frohlich_coupling": 5.66, "hole_polaron_binding_meV": null, "hole_polaron_mass_m_e": null, "mean_longitudinal_polar_phonon_meV": 65}, "structure": {"cell": {"a": 5.285, "c": 9.99}, "sites": [["Ca", "2b", 0, 0, 0], ["Sn", "2c", "1/3", "2/3", 0.25], ["Te", "2d", "2/3", "1/3", 0.25], ["O", "12i", 0.0191, 0.3767, 0.6413]], "relaxed_in": "r²SCAN", "starting_structure": "a calculated one from the Alexandria database"}, "ground_state": {"method": "r²SCAN", "program": "dft", "energy_above_hull_meV_per_atom": 0, "magnetic_order": "none"}, "notes_on_the_results": {"notes": ["ε∞ is 3.35 and ε₀ is 8.99, and 1/ε∞ − 1/ε₀, as a mean over directions, is 0.187. The longitudinal polar modes that screen most lie between 28 and 89 meV. One mean stands for them only roughly.", "Electrons, at Γ: the conductivity mass is 0.43, and α uses ⟨√m⟩² = 0.43. Summed over the polar modes, α is 1.84, and with a mean phonon of 65 meV the length √(ħ/2mω) is 11.7 Å. The polaron is bound by 122 meV, and its mass is 0.61.", "Holes, at a point near k = (0.66, −0.33, 0.49): the conductivity mass is 3.9, and α uses ⟨√m⟩² = 4.3. Summed over the polar modes, α is 5.66, and with a mean phonon of 66 meV the length √(ħ/2mω) is 3.7 Å. The polaron is bound by 412 meV, and its mass is 37. With the band's anisotropy, the coupling is taken to add to the polaron's mass as α = 6.49 would in a round band. By direction and band, the masses run from about 2.2 to 6.7 or more, so one mass stands for them only roughly. The polaron's binding and mass count as no value, since so strongly coupled a carrier may well trap itself and hop, which a large polaron's model doesn't describe."]}, "run_times": {"this_property": ["r²SCAN DFPT Γ-point phonons, permittivity and Born charges with their ground state (18 atoms, 48 k-points, further k-points of its own for the field's response): 24 s on 16 vCPUs (AMD EPYC).", "r²SCAN single point with band energies, 2 runs (18 atoms, 48 k-points): 6 s (bands at 56 k-points) and 12 s (bands at 197 k-points) on 16 vCPUs (AMD EPYC).", "Together these used 11 vCPU-minutes."]}}